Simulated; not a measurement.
{"formula": "Mg3Ir2P2", "space_group": "Cmcm", "property": "plasma frequency and Fermi velocity", "method": {"name": "r²SCAN", "program": "The DFT code and BoltzTraP2 26.3.1", "known_error": "In our tests on 28 metals, its plasma frequencies missed the measured ones by 13% in the median and were mostly too high, most of all in the magnets Fe and FeSn, at 1.7 and 2.6 times the measured."}, "notes": ["BoltzTraP2 interpolated the bands from 2845 irreducible k-points. The sums over the Fermi surface are at 300 K, without spin–orbit coupling. The plasma frequency is Drude's, unscreened. All electrons are taken to have one mean free path λ, which isn't calculated. Correlations that make electrons heavier are left out."], "structure": {"cell": {"a": 3.647, "b": 9.515, "c": 13.144}, "sites": [["Mg", "4c", 0, 0.0167, 0.25], ["Mg", "8f", 0, 0.2974, 0.6058], ["Ir", "4a", 0, 0, 0], ["Ir", "4c", 0, 0.3046, 0.25], ["P", "8f", 0, 0.4154, 0.0964]], "relaxed_in": "r²SCAN", "starting_structure": "a calculated one from the Open Quantum Materials Database"}, "values": {"plasma_frequency_eV": 2.37, "rms_fermi_velocity_1e5_m_per_s": 3.75, "resistivity_times_mean_free_path_1e-16_ohm_m2": 35.0, "lowest_plasma_frequency_eV": 1.68, "highest_plasma_frequency_eV": 2.98, "resistivity_times_mean_free_path_along_best_axis_1e-16_ohm_m2": 23.8, "resistivity_times_mean_free_path_along_worst_axis_1e-16_ohm_m2": 66.7}, "ground_state": {"method": "r²SCAN", "program": "dft", "energy_above_hull_meV_per_atom": 42, "magnetic_order": "none"}, "notes_on_the_results": {"notes": ["The plasma frequency is 2.98 eV along a, 2.28 along c and 1.68 along b, with a root mean square of 2.37. On their own k-mesh, these sums have 0.25 states per eV and atom at the Fermi level.", "The resistivity times λ is 23.8 × 10⁻¹⁶ Ω m² along a, 34.9 along c and 66.7 along b, with a harmonic mean of 35.0."]}, "run_times": {"this_property": ["r²SCAN single point with band energies, 10 runs (14 atoms, 192 k-points): from 10 s (bands at 96 k-points) to 41 s (bands at 1,423 k-points) on 16 vCPUs (AMD EPYC), summing to 3.6 min.", "BoltzTraP2, band interpolation and Boltzmann transport, 5 runs (14 atoms, 4 bands): from 2 s (96 irreducible k-points) to 48 s (2,845 irreducible k-points) on 4 vCPUs (AMD EPYC), summing to 63 s.", "Together these used 62 vCPU-minutes."]}}